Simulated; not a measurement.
{"material": "amorphous Si₆₇C₃₃ at 2.376 g/cm³", "nominal_atomic_percent": {"C": 33.0, "Si": 67.0}, "how_its_cells_were_made": "Learned potentials (NEPs) cooled 6 melts of about 100 atoms (starting temperature 3100 to 3600 K) at 28 to 120 K/ps, at the stated density. Of several coolings of each, the amorphous one of lowest energy was annealed by the learned potential PET-MAD. The amorphous ones were 6 from the NEP fitted to PBEsol. VASP, in r²SCAN+rVV10 without spin, then relaxed each glass's atoms at 0 K. Springs hindered gas molecules from forming while it was hot. The density is an input. So fast a quench leaves far more dangling bonds than a real film has, and the composition may really crystallise or unmix.", "cell": "Number 3 of 6. One cell's values scatter about the glass's.", "atoms_in_the_cell": {"C": 33, "Si": 67}, "structure": {"method": "A learned potential's quench, last relaxed in r²SCAN+rVV10 by our DFT code.", "cubic_cell_side_angstrom": 11.677, "positions_angstrom": {"C": [[11.34, 0.8, 0.86], [1.91, 3.29, 0.08], [1.16, 2.19, 3.13], [9.56, 11.23, 6.12], [0.11, 10.79, 7.98], [11.62, 10.96, 3.54], [3.72, 2.9, 9.1], [0.55, 1.05, 5.69], [9.24, 8.88, 8.34], [10.69, 8.1, 6.23], [1.26, 4.95, 3.03], [6.94, 0.36, 6.63], [1.56, 6.69, 0.75], [1.79, 9.73, 5.54], [11.28, 4.85, 10.49], [10.26, 6.12, 1.66], [9.79, 9.43, 1.6], [2.57, 5.63, 9.71], [9.83, 1.38, 3.5], [0.73, 9.52, 1.14], [10.67, 7.77, 10.9], [3.17, 5.21, 6.74], [2.88, 0.4, 7.35], [6.55, 2.83, 4.79], [9.41, 3.24, 0.99], [10.98, 1.86, 10.14], [11.63, 7.81, 3.64], [1.14, 3.07, 8.14], [1.83, 8.77, 10.02], [8.1, 9.92, 10.72], [8.88, 0.08, 8.88], [1.91, 0.38, 10.25], [10.99, 10.55, 10.45]], "Si": [[2.29, 6.91, 6.71], [8.19, 0.22, 10.66], [5.03, 5.72, 6.46], [10.34, 9.8, 7.12], [10.3, 4.72, 0.42], [9.31, 3.13, 2.94], [4.97, 7.77, 11.21], [2.01, 1.13, 4.39], [4.9, 1.35, 0.37], [2.97, 3.83, 5.46], [0.95, 10.41, 9.62], [9.89, 7.57, 4.59], [6.09, 11.23, 8.12], [3.26, 4.75, 3.32], [3.31, 7.63, 1.26], [0.15, 2.74, 6.48], [5.9, 1.83, 6.2], [9.24, 5.63, 3.23], [0.82, 3.67, 4.37], [1.94, 3.44, 1.97], [1.81, 10.61, 3.86], [8.19, 0.3, 3.24], [5.54, 2.81, 8.44], [10.66, 0.2, 9.24], [3.64, 9.44, 10.07], [11.06, 10.64, 0.56], [6.91, 5.51, 2.85], [9.61, 3.21, 7.36], [6.15, 1.12, 10.04], [7.91, 10.06, 8.87], [4.47, 5.56, 10.33], [2.42, 1.56, 8.75], [11.32, 9.36, 2.66], [9.58, 7.7, 0.74], [8.04, 9.78, 2.24], [0.71, 8.1, 5.39], [11.2, 3.38, 9.19], [3.64, 1.58, 5.95], [9.82, 9.21, 10.13], [1.64, 7.15, 8.99], [11.46, 0.98, 2.63], [10.72, 0.29, 4.88], [7.28, 8.68, 0.24], [8.67, 0.89, 7.27], [3.32, 11.37, 11.44], [0.79, 8.19, 11.54], [2.48, 9.92, 1.63], [0.83, 1.58, 11.23], [4.7, 6.59, 2.95], [7.85, 10.94, 5.34], [2.64, 4.28, 8.36], [0.42, 6.43, 2.33], [9.72, 7.18, 7.65], [7.58, 8.74, 4.4], [3.78, 3.18, 11.03], [5.27, 7.76, 5.02], [6.87, 2.19, 3.14], [6.63, 4.64, 5.07], [6.13, 5.1, 8.45], [7.34, 3.62, 1.32], [9.86, 1.65, 11.67], [3.44, 8.93, 6.17], [3.95, 10.5, 7.86], [11.06, 6.52, 9.57], [1.46, 5.11, 11.17], [1.29, 11.31, 6.67], [8.23, 5.21, 7.02]]}}, "density": {"method": "It's an input.", "g_per_cm3": 2.38}, "pressure": {"method": "The static pressure at that density, in r²SCAN+rVV10 by our DFT code.", "known_error": "It was within 1.5 GPa of VASP's in 19 films. It depends on the quench, and isn't a prediction of a deposited film's stress.", "gpa": -4.8}, "thermal_conductivity": {"method": "Calculated by the harmonic theory of Allen and Feldman, in r²SCAN+rVV10 without spin, by our plane-wave PAW DFT code. That relaxed the cell's atoms again at its volume, to 0.003 eV/Å, and found its force constants by perturbation theory, at 500 eV and the k-point (¼, ¼, ¼). They were interpolated to 4×4×4 wavevectors, with the long-ranged forces of the Born charges. A mode's diffusivity sums its couplings to the others by the heat flux, and we gave that sum's delta function a Gaussian's standard deviation of 1.4 meV, which is four spacings of the lower half of the modes. The modes have Bose–Einstein statistics, and the structure is frozen at every temperature. Anharmonicity, the long free paths of sound waves, any electrons' heat and a film's interfaces are left out.", "known_error": "It failed its check, and can read far too low. For 17 films of silicon nitride, silicon and carbon at room temperature, it gave a median 0.7 of the measured value, and 0.4 to 1.0 for eight in ten. It told them apart no better than one constant does. Hydrogenated silicon came out at a third of the measured value, and a bulk diamond-like carbon at under a tenth. Three carbon films read 0.8 to 1.5 at room temperature, and 0.4 to 0.9 at 100 K.", "cautions": ["Some of these results are doubtful; see the notes after them."], "at_300_k_w_per_m_k": 0.857, "along_x_y_and_z_at_300_k_w_per_m_k": [0.655, 0.946, 0.971], "by_temperature_w_per_m_k": {"100 K": 0.408, "150 K": 0.6, "200 K": 0.724, "250 K": 0.804, "300 K": 0.857, "400 K": 0.919, "500 K": 0.952, "600 K": 0.971}, "notes_on_the_results": {"cautions": ["In this cell, halving or doubling the Gaussian changes the value at 100 K by 16%."]}}, "dielectric_response": {"method": "Perturbation theory in r²SCAN+rVV10 by our DFT code, on a shifted 2×2×2 mesh, with the ions' part from the harmonic modes at Γ. One soft mode can dominate that part in a cell.", "known_error": "These weren't checked against measurements, and defect levels in a quenched cell's gap can inflate them. In 16 cells the electronic constant was a median 7% above that of a method in VASP, and the static one 11%.", "electronic_dielectric_constant": 11.7, "static_dielectric_constant": 14.7, "mean_born_charges_e": {"C": -2.99, "Si": 1.47}}, "run_times": ["r²SCAN+rVV10 relaxation, perturbation theory with a field and Allen–Feldman sums in our DFT code (100 atoms): 827 s on 16 vCPUs (AMD EPYC)."]}